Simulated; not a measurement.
{"formula": "CaPdAsO6", "space_group": "P312", "property": "band gap", "method": {"name": "HSE06, without phonons or spin–orbit coupling", "program": "dft", "known_error": "In our tests HSE06 and r²SCAN disagreed on which magnets are half-metals, as on Co₂MnSi and Co₂FeSi, and we have no test of one spin's gap against measurement."}, "notes": ["HSE06 exaggerates a metal's splitting of the spins, and can make a half-metal of one that really has no such gap, or no moments.", "The calculation keeps the crystal's symmetry, so it could miss a gap that needs orbitals or charges to order, or atoms to pair.", "Spin–orbit coupling, which is left out, can open a gap in a partly filled 4d or 5d shell.", "The remaining notes are on the crystal's structure and ground state.", "Without a U, r²SCAN can turn an insulating oxide or halide with moments into a metal.", "r²SCAN can give a metal moments that are too large, or that the real one lacks, and can choose the wrong order."], "caution": "The crystal's structure or ground state is in some doubt; see the notes after the results.", "values": {"band_gap_eV": 0.0, "gap_of_one_spin_eV": 3.73}, "structure": {"cell": {"a": 5.007, "c": 5.028}, "sites": [["Ca", "1a", 0, 0, 0], ["Pd", "1d", "1/3", "2/3", 0.5], ["As", "1f", "2/3", "1/3", 0.5], ["O", "6l", 0.3777, 0.0207, 0.7065]], "relaxed_in": "r²SCAN", "starting_structure": "a calculated one from the Alexandria database"}, "ground_state": {"method": "r²SCAN", "program": "dft", "energy_above_hull_meV_per_atom": 93, "band_gap_eV": 0.0, "magnetic_order": "ferromagnetic"}, "notes_on_the_results": {"notes": ["It is a half-metal in HSE06: the majority spin has a gap of 3.73 eV, with the Fermi level about 0.6 eV above the gap's lower edge.", "In r²SCAN it is a half-metal too.", "The remaining notes are on the crystal's structure and ground state.", "The Pd ions lie on a symmetry axis and, by a rough count from the net moment, may have their d level partly filled. Uniform strains that split it led to no clearly lower state, but no run started from a Jahn–Teller distortion that alternates from ion to ion. So r²SCAN could have missed a gap that needs such a distortion, or an order of the orbitals or charges."]}, "run_times": {"this_property": ["HSE06 single point with band energies (9 atoms, 162 k-points, bands at 7 k-points, spin-polarised): 69 s on 16 vCPUs (AMD EPYC).", "PBEsol+U single point (9 atoms, 3×3×3 k-mesh, spin-polarised): 5 s on 4 vCPUs (AMD EPYC).", "HSE06 single point (9 atoms, 162 k-points, spin-polarised): 33 s on 16 vCPUs (AMD EPYC).", "Together these used 28 vCPU-minutes."]}}